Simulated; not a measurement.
{"formula": "PdGe", "space_group": "Pnma", "property": "plasma frequency and Fermi velocity", "method": {"name": "r²SCAN", "program": "The DFT code and BoltzTraP2 26.3.1", "known_error": "In our tests on 28 metals, its plasma frequencies missed the measured ones by 13% in the median and were mostly too high, most of all in the magnets Fe and FeSn, at 1.7 and 2.6 times the measured."}, "notes": ["BoltzTraP2 interpolated the bands from 684 irreducible k-points. The sums over the Fermi surface are at 300 K, without spin–orbit coupling. The plasma frequency is Drude's, unscreened. All electrons are taken to have one mean free path λ, which isn't calculated. Correlations that make electrons heavier are left out."], "structure": {"cell": {"a": 5.788, "b": 3.546, "c": 6.291}, "sites": [["Pd", "4c", 0.003, 0.25, 0.1913], ["Ge", "4c", 0.1857, 0.25, 0.5771]], "relaxed_in": "r²SCAN", "starting_structure": "a measured one from the Crystallography Open Database"}, "values": {"plasma_frequency_eV": 5.16, "rms_fermi_velocity_1e5_m_per_s": 8.04, "resistivity_times_mean_free_path_1e-16_ohm_m2": 15.3, "lowest_plasma_frequency_eV": 4.67, "highest_plasma_frequency_eV": 5.46, "resistivity_times_mean_free_path_along_best_axis_1e-16_ohm_m2": 13.1, "resistivity_times_mean_free_path_along_worst_axis_1e-16_ohm_m2": 19.6}, "ground_state": {"method": "r²SCAN", "program": "dft", "energy_above_hull_meV_per_atom": 0, "magnetic_order": "none"}, "notes_on_the_results": {"notes": ["The plasma frequency is 5.46 eV along a, 5.32 along b and 4.67 along c, with a root mean square of 5.16.", "The resistivity times λ is 13.1 × 10⁻¹⁶ Ω m² along a, 14.5 along b and 19.6 along c, with a harmonic mean of 15.3."]}, "run_times": {"this_property": ["r²SCAN single point with band energies (8 atoms, 350 k-points, bands at 112 k-points): 26 s on 4 vCPUs (Intel Xeon).", "r²SCAN single point with band energies, 4 runs (8 atoms, 350 k-points): from 11 s (bands at 320 k-points) to 32 s (bands at 684 k-points) on 16 vCPUs, summing to 77 s.", "BoltzTraP2, band interpolation and Boltzmann transport, 3 runs (8 atoms, 4 bands): from 7 s (112 irreducible k-points) to 9 s (684 irreducible k-points) on 4 vCPUs (AMD EPYC), summing to 24 s.", "Together these used 24 vCPU-minutes."]}}